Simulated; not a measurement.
{"formula": "BaSb2O6", "space_group": "P-31m", "property": "point defect", "of": {"defect": "interstitial O"}, "method": {"name": "r²SCAN supercell at one k-point, searched from several starting structures in PBEsol, corrected for its size, and set against HSE06's band edges", "program": "VASP 6.6.1, with our DFT code for the band edges and the permittivity, and pydefect 0.10.1 for the correction", "known_error": "This sort of defect wasn't checked systematically, but donors' levels deeper than 0.1 eV were 0.4 eV from measured ones on average, and anion vacancies' 0.6 eV; formation energies were 0.5 eV off for Schottky and Frenkel pairs, nearly all in halides, and a like calculation of neutral oxygen vacancies was 0.8 eV off."}, "notes": ["Charges from +4 to −2 were calculated, in a supercell of 72 atoms whose images lie 10.6 Å apart. There, at one mean-value k-point, away from Γ, VASP relaxed 23 defect structures with PBEsol, and then, with r²SCAN, the best at each charge that the defect held. A relaxation stops, often at its first step in the second functional, once it is predicted to gain under 4 meV more in the first or 8 meV in the second, and that gain is counted. One that runs out of steps may have up to 50 meV left. The size correction (after Kumagai and Oba) uses a static permittivity of 7.7 to 10.1 by axis.", "The remaining notes are on the crystal's structure and ground state.", "The gap in r²SCAN is typically 20 to 30% too narrow, by our tests."], "caution": "Some of these results are doubtful; see the notes after them.", "values": {"host_band_gap_eV": 4.83, "stable_charges": null, "transition_levels": [{"charges": "+3/+2", "above_valence_band_eV": null, "below_conduction_band_eV": null}, {"charges": "+2/+1", "above_valence_band_eV": null, "below_conduction_band_eV": null}, {"charges": "+1/0", "above_valence_band_eV": 1.69, "below_conduction_band_eV": 3.14}, {"charges": "0/-2", "above_valence_band_eV": 3.67, "below_conduction_band_eV": 1.16}], "formation_energy_with_fermi_level_at_valence_band_top_eV": {"+4": 0.06, "+3": -0.27, "+2": null, "+1": 0.94, "0": 2.63, "-1": 6.46, "-2": 9.98}, "formation_energy_with_fermi_level_in_mid_gap_eV": 2.63, "growth_for_these_energies": {"favours_the_defect": "most", "chemical_potentials_from_elements_at_0_K_eV": {"O": -1.1}, "in_equilibrium_with": ["O₂ gas at 1000 K and 1 bar"]}, "opposite_growth": {"chemical_potentials_from_elements_at_0_K_eV": {"O": -2.39}, "in_equilibrium_with": ["solid BaSb₂O₄ (structure by analogy)"], "adds_to_formation_energy_eV": 1.29}, "unpaired_electrons": {"+3": 1, "+2": 0, "+1": 1, "0": 0, "-2": 0}, "capture_of_a_carrier": {"charge_before": 1, "captures": "electron", "zero_phonon_line_eV": 3.14, "relaxation_energy_eV": 1.46, "mean_phonon_energy_meV": 78, "huang_rhys_factor": null, "classical_barrier_to_nonradiative_capture_eV": 0.49, "emission_peak_if_radiative_eV": 1.68, "emission_width_at_300_K_eV": 0.83}}, "structure": {"cell": {"a": 5.323, "c": 5.808}, "sites": [["Ba", "1a", 0, 0, 0], ["Sb", "2d", "1/3", "2/3", 0.5], ["O", "6k", 0.3851, 0, 0.6928]], "relaxed_in": "r²SCAN", "starting_structure": "a measured one from the Crystallography Open Database"}, "ground_state": {"method": "r²SCAN", "program": "our DFT code", "energy_above_hull_meV_per_atom": 0, "magnetic_order": "none"}, "notes_on_the_results": {"notes": ["Aligned by the mean electrostatic potential, HSE06's valence-band top lies 0.80 eV below r²SCAN's, and its conduction-band bottom 0.31 eV above r²SCAN's, whose gap is 3.72 eV with the supercell's settings. These values leave out spin–orbit coupling, which hardly changes the ground state's gap. Unless it is said below, a deep level stays put while those edges move, so its depth changes by that edge's shift.", "The level (0/−2) takes more than one electron at once (negative U), and there the charge −1 lies 0.16 eV higher.", "At a charge of −2, it has 2 Sb at 2.07 Å, 3 O at 2.37 to 2.51 Å and 2 Ba at 2.79 to 2.86 Å, and one O atom has moved 0.9 Å away from it. At a charge of 0, it has 1 O at 1.47 Å, and one O atom has moved 0.9 Å away from it. At a charge of +1, with one unpaired electron and 89% of the atoms' spin on two O, it has 1 O at 1.35 Å, and one O atom has moved 0.9 Å off its site. At a charge of +3, with one unpaired electron and 86% of the atoms' spin on two O, it has 2 O at 1.29 to 1.44 Å, and one O atom has moved 1.4 Å towards it.", "At a charge of +2 it or the atoms near it can rearrange, but the best such structure that was found misses being stable by 0.51 eV where it comes nearest: it has 2 O at 1.49 Å, and one O atom has moved 0.8 Å off its site.", "From its element at 0 K, whatever else that would form, it costs 1.10 eV less.", "At a charge of +1 the defect can capture an electron from the conduction-band bottom, which frees 3.14 eV. The atoms then move, by 4.7 amu^½ Å in mass-weighted distance, and give 1.46 eV to phonons, so the emission peaks at 1.68 eV. Of that relaxation, 0.39 eV is the correction for the cell's size, mostly for the ions' polarisation beyond it. The motion and its forces are only those within the cell. By the forces that set off that motion, the phonons' mean energy is 78 meV, and so the Huang–Rhys factor is 19. That makes the band 0.79 eV wide at half its height in the cold, and 0.83 eV at 300 K. The two states' parabolas cross 0.49 eV up, which is the classical barrier to capture without light. Any error in HSE06's gap passes into these energies. Stiff modes rule the phonons' mean energy, and far softer ones the atoms' motion, so that Huang–Rhys factor can't be trusted. In our tests in GaN, this method's emission peaks were 0.15 to 0.9 eV too low.", "The closed shell at a charge of +2 came out unstable beside a stable open one, from whose structure it wasn't started. So a lower form or spin of it may have been missed, and its energy and levels aren't settled.", "These numbers aren't settled, and are only for information. The charges that came out stable are +3, +1, 0 and −2. With the Fermi level at the valence-band top, the formation energy came out at 0.84 eV at a charge of +2. Counted from the valence-band top, the runs put the level (+3/+1) at 0.61 eV.", "O₂ is taken as no richer than at 1000 K and 1 bar, and all else is at 0 K. With the Fermi level less than 0.09 eV above the valence-band top its energy is below zero, so it would form until it had pushed the Fermi level back.", "The size correction reaches 2.4 eV, so the energy at a charge of +4 is less sure. Each charge's spin was chosen at a k-point that splits degenerate levels, and in PBEsol unless another came close there, so a higher one may be the true one. Only its likeliest places were calculated, so a lower one may have been missed. Only the nearest neighbours are listed, so longer bonds may be left out. HSE06 often makes so wide a gap too narrow, by a few tenths of an eV or, in the widest, by over 2 eV, so levels may lie further from one edge or both than is given, and one just inside the true gap may be missed. The edges' error also passes into the formation energies of charged states, and of those with a shallow or localised carrier.", "The remaining notes are on the crystal's structure and ground state.", "Learned potentials relaxed some other structures of this formula and put them higher, and DFT didn't calculate them, so one may still be lower."]}, "run_times": {"this_property": ["Our DFT code, r²SCAN single point (9 atoms, 81 k-points): 6 s on 4 vCPUs (AMD EPYC).", "Our DFT code, HSE06 single point with band energies (9 atoms, 4×4×4 k-mesh, bands at 2 k-points): 26 s on 16 vCPUs (AMD EPYC).", "Our DFT code, r²SCAN single point with band energies (9 atoms, 180 k-points, bands at 4 k-points): 10 s on 4 vCPUs (AMD EPYC).", "Our DFT code, r²SCAN DFPT Γ-point phonons, permittivity and Born charges with their ground state (9 atoms, 81 k-points, further k-points of its own for the field's response): 18 s on 16 vCPUs (AMD EPYC).", "pydefect, finite-size charge corrections, 25 runs: 2 to 4 s each on 4 vCPUs (AMD EPYC), summing to 74 s.", "Its runs, timed or not, include those on the perfect crystal, and any on an element, but not those behind its hull of competing phases."]}}